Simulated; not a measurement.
{"formula": "Ca3OsN3", "space_group": "Cmcm", "property": "band gap", "method": {"name": "HSE06, without phonons or spin–orbit coupling", "program": "dft", "known_error": "We have no test on such magnets, and in our tests on 44 magnetic insulators of 3d metals HSE06 missed the measured gap by 0.7 eV on average."}, "notes": ["In our tests on eight semiconductors of Ru or Ir, HSE06's gaps were 0.3 eV wider than measured on average, and r²SCAN's were the nearer in six.", "HSE06's band edges were sought on its k-mesh, at points where the ground state's bands lie at or near their edges, and where its own levels pointed to a narrower gap. So a place that symmetry doesn't fix is usually taken from those bands, and is only rough.", "HSE06 with spin–orbit coupling isn't set up here for magnets.", "Spin–orbit coupling, which is left out, may change this gap.", "An atomic sphere holds only a third to three quarters of a 4d or 5d ion's spin.", "Coordinates of k are in the reciprocal axes of the conventional cell.", "The remaining notes are on the crystal's structure and ground state.", "r²SCAN can give a metal moments that are too large, or that the real one lacks, and can choose the wrong order."], "caution": "Some of these results are doubtful; see the notes after them.", "structure": {"cell": {"a": 8.514, "b": 10.297, "c": 4.99}, "sites": [["Ca", "4c", 0, 0.1061, 0.25], ["Ca", "8g", 0.2134, 0.3834, 0.25], ["Os", "4c", 0, 0.6905, 0.25], ["N", "4c", 0, 0.8769, 0.25], ["N", "8g", 0.2049, 0.6238, 0.25]], "relaxed_in": "r²SCAN", "starting_structure": "a calculated one from the Open Quantum Materials Database"}, "values": {"band_gap_eV": 0.3, "gap_type": "indirect", "valence_top_at": "zone-boundary point k = (0, 1, 0)", "conduction_bottom_at": "zone-boundary point k = (0, 0, 0.5)", "least_direct_gap_eV": 0.5, "least_direct_gap_at": "near k = (0.58, 0, 0)", "band_gap_with_spin_orbit_eV": null, "sizes_of_the_largest_moments_within_atomic_spheres_μB": {"Os": 0.32, "N": 0.13}}, "ground_state": {"method": "r²SCAN", "program": "dft", "energy_above_hull_meV_per_atom": 0, "band_gap_eV": 0.0, "band_gap_with_spin_orbit_eV": 0.0, "magnetic_order": "antiferromagnetic"}, "notes_on_the_results": {"notes": ["HSE06 can hold up moments and open a false gap in a compound of a 4d or 5d metal that is really a metal, as many ruthenates and molybdates are.", "The remaining notes are on the crystal's structure and ground state.", "Learned potentials relaxed some other structures of this formula and put them higher, and DFT didn't calculate them, so one may still be lower."]}, "run_times": {"this_property": ["HSE06 single point with band energies, 5 runs (14 atoms, 64 k-points, spin-polarised): from 90 s (bands at 5 k-points) to 2.3 min (bands at 7 k-points) on 16 vCPUs (Intel Xeon), summing to 8.4 min.", "PBEsol+U single point, 4 runs (14 atoms, 3×3×3 k-mesh, spin-polarised): 10 to 24 s each on 4 vCPUs (Intel Xeon), summing to 66 s.", "PBEsol+U search for the lowest filling of the orbitals (14 atoms, 3×3×3 k-mesh, spin-polarised, light settings): 23 s on 4 vCPUs (Intel Xeon).", "Together these used 2.4 vCPU-hours."]}}